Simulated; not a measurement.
{"formula": "Mg3HgBr8", "space_group": "R-3m", "property": "one free layer's structure and bands, and the energy to peel it off the crystal", "method": {"name": "r²SCAN+rVV10, with HSE06 for the gap that is marked so", "program": "dft", "known_error": "In our tests its exfoliation energies lay within the wide scatter of measurements for three crystals and 35% under the one measurement for a fourth, the gaps of 11 monolayers were on average a fifth narrower than tunnelling spectra give on a substrate (which itself narrows them), and the ionisation energies of three dichalcogenides were within 0.15 eV of the usual values on a substrate, so that with the narrow gaps their affinities came out 0.4 to 0.6 eV too large, while wide-gap BN's ionisation energy was 1.5 eV too small. Those tests were all without HSE06."}, "notes": ["The layer's other figures leave out spin–orbit coupling.", "The shortest contact between the crystal's layers is Br–Br.", "The layer was relaxed with about 14 Å of vacuum between its images, keeping its symmetry, and wasn't tested for distortions or unstable vibrations. Its cell is converged to about 0.3% by its stress, with any steps made between relaxations in fixed cells.", "The space group and the ground state are the bulk crystal's, as are the sizes of the errors in the later notes, though their warnings about the method hold for the layer too.", "The remaining notes are on the crystal's structure and ground state.", "The gap of a halide in r²SCAN+rVV10 is typically 25 to 35% too narrow, by our tests."], "caution": "Some of these results are doubtful; see the notes after them.", "structure": {"free_layer": {"layer_group_in_its_standard_setting": "p-3m1", "cell": {"a": 7.774, "b": 7.774, "gamma": 120.0}, "columns": ["element", "x", "y", "height_Å"], "atoms": [["Mg", 0.0, 0.5, 0.0], ["Mg", 0.5, 0.0, 0.0], ["Mg", 0.5, 0.5, 0.0], ["Hg", 0.0, 0.0, 0.0], ["Br", 0.3473, 0.1737, -1.539], ["Br", 0.8263, 0.1737, -1.539], ["Br", 0.8263, 0.6527, -1.539], ["Br", 0.3333, 0.6667, -1.49], ["Br", 0.6667, 0.3333, 1.49], ["Br", 0.1737, 0.3473, 1.539], ["Br", 0.1737, 0.8263, 1.539], ["Br", 0.6527, 0.8263, 1.539]], "relaxed_in": "r²SCAN+rVV10"}, "bulk_crystal": {"cell": {"a": 7.774, "c": 18.873}, "sites": [["Mg", "9d", 0.5, 0, 0.5], ["Hg", "3b", 0, 0, 0.5], ["Br", "6c", 0, 0, 0.2459], ["Br", "18h", 0.1597, 0.8403, 0.0854]], "relaxed_in": "r²SCAN+rVV10", "starting_structure": "a calculated one from the Alexandria database"}}, "values": {"exfoliation_energy_meV_per_Å2": 11.8, "exfoliation_energy_meV_per_atom": 51, "layer_band_gap_eV": 2.54, "layer_gap_is_direct": null, "layer_least_direct_gap_eV": 2.6, "layer_least_direct_gap_at": "Γ", "layer_band_gap_hse06_eV": 3.25, "layer_band_gap_with_spin_orbit_eV": 2.52, "layer_ionisation_energy_eV": 7.24, "layer_electron_affinity_eV": 4.7, "layer_magnetic_order": "none", "layer_thickness_between_outermost_nuclei_Å": 3.08, "layer_strain_when_freed_percent": 0.0, "layer_spacing_in_the_crystal_Å": 6.29, "shortest_contact_between_layers_Å": 3.87}, "ground_state": {"method": "r²SCAN+rVV10", "program": "dft", "energy_above_hull_meV_per_atom": 16, "magnetic_order": "none"}, "notes_on_the_results": {"notes": ["The layer's gap comes out indirect, with its valence top at M and its conduction bottom at Γ, but by under 0.1 eV, too little for the method to settle.", "In HSE06, by the DFT code, at the same positions and without spin–orbit coupling, the layer's gap is 3.25 eV, direct or nearly so. The crystal's gap in HSE06 is 2.84 eV.", "In the DFT code's r²SCAN+rVV10, the layer's gap is 2.52 eV with spin–orbit coupling and 2.54 eV without.", "The remaining notes are on the crystal's structure and ground state.", "The crystal's relaxation began in space group C2/m with 12 atoms in the primitive cell, and ended within 0.03 Å of the higher symmetry of space group R-3m."]}, "run_times": {"this_property": ["r²SCAN+rVV10 single point, 9 runs (12 atoms): from 12 s to 23 s (both of those: 45 k-points) on 4 vCPUs (Intel Xeon), summing to 2.4 min.", "r²SCAN+rVV10 relaxation in a fixed cell, 2 runs (12 atoms, 9 k-points, cell with vacuum, 4 steps): 18 to 19 s each on 4 vCPUs (Intel Xeon).", "r²SCAN+rVV10 single point with band energies, 4 runs (12 atoms, 9 k-points, cell with vacuum): from 11 s (bands at 24 k-points) to 24 s (bands at 38 k-points) on 16 vCPUs (Intel Xeon), summing to 66 s.", "HSE06 single point with band energies (12 atoms, 18 k-points, bands at 1 k-point, cell with vacuum): 26 s on 32 vCPUs (Intel Xeon).", "HSE06 single point with band energies (12 atoms, 3×3×3 k-mesh, bands at 3 k-points): 10 s on 16 vCPUs (AMD EPYC).", "r²SCAN+rVV10+SOC single point with band energies (12 atoms, 9 k-points, bands at 10 k-points, cell with vacuum): 31 s on 16 vCPUs (Intel Xeon).", "Together these used 55 vCPU-minutes."]}}